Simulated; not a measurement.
{"formula": "Lu2O3", "space_group": "R-3c", "property": "orbital make-up of the electronic states", "method": {"name": "r²SCAN, with Löwdin's projections of the states", "program": "our DFT code", "known_error": "In our tests on 61 crystals, our DFT code and VASP agreed within 0.05 eV on a centre and 1 point on a share nine times in ten, but another choice of orbitals often changes a share by 10 to 60% of itself, and typically moves a centre by 0.1 eV, or by 0.3 for an early metal's d and 0.7 for a metal's p."}, "notes": ["Our DFT code projects the states on free atoms' orbitals, made orthogonal by Löwdin's method, and our own script averages over energy, so counts and shares are approximate.", "A shell's centre is the mean energy of the middle 80% of its filled states, over all its element's atoms, and its marks are the means around their 10% and 90% points. Its count includes its share of the bonds, so a formally empty shell has one too.", "What a shell has below the lowest energy that is counted, as in the 2s bands of N, O and F, is left out, so its count can be short.", "Energies are from the valence-band top, and states are counted down to −12 eV. A shell may have gaps between its marks, so its centre is a mean and needn't be a level. Weight in a distant band can pull a mark far out, and the centre too.", "The shares of the highest filled and the lowest empty state are means over any states that are degenerate with them. Those within 0.3 eV can differ, since a flatter band nearby can outweigh that state.", "The d shell of Lu is wide enough to take in part of the neighbours' states, so its weight in the filled states can be too high.", "r²SCAN puts Lu's filled 4f levels too high, so their centre is too shallow, and their share of the highest filled states can be too high.", "These states are calculated without spin–orbit coupling, which would split Lu 4f.", "The remaining notes are on the crystal's structure and ground state.", "The gap in r²SCAN is typically 20 to 30% too narrow, by our tests."], "caution": "Some of these results are doubtful; see the notes after them.", "values": {"filled_shells": {"Lu 5d": {"electrons_per_atom": 1.2, "centre_eV": -2.48, "lower_mark_eV": -3.6, "upper_mark_eV": -1.0}, "Lu 4f": {"electrons_per_atom": 14.0, "centre_eV": -1.56, "lower_mark_eV": -2.1, "upper_mark_eV": -1.0}, "O 2p": {"electrons_per_atom": 4.9, "centre_eV": -1.89, "lower_mark_eV": -3.3, "upper_mark_eV": -0.3}}, "shares_within_0.3_eV_of_the_valence_band_top_percent": {"O 2p": 69, "Lu 4f": 26, "Lu 5d": 3, "the rest": 2}, "shares_within_0.3_eV_of_the_conduction_band_bottom_percent": {"Lu 5d": 17, "O 2p": 3, "the rest": 80}, "shares_of_the_highest_filled_state_percent": {"O 2p": 67, "Lu 4f": 29, "Lu 5d": 3, "the rest": 1}, "shares_of_the_lowest_empty_state_percent": {"Lu 5d": 14, "the rest": 85}}, "structure": {"cell": {"a": 5.631, "c": 14.852}, "sites": [["Lu", "12c", 0, 0, 0.1426], ["O", "18e", 0.2946, 0, 0.25]], "relaxed_in": "r²SCAN", "starting_structure": "a calculated one from the Alexandria database"}, "ground_state": {"method": "r²SCAN", "program": "our DFT code", "energy_above_hull_meV_per_atom": 44, "magnetic_order": "none"}, "notes_on_the_results": {"notes": ["The rest of the states lies in shells that aren't named, such as most elements' outer s, or in no orbital, as between the atoms. At the conduction-band bottom it is so large that the named shells are a poor description. Most metals' empty p shells aren't projected on, so their neighbours' counts and shares take in part of that weight.", "The remaining notes are on the crystal's structure and ground state.", "The crystal lies 44 meV per atom above another structure of this formula, a measured one (COD 1537844) in space group Ia-3."]}, "run_times": {"this_property": ["Our DFT code, r²SCAN single point with density of states (10 atoms, 6×6×6 k-mesh, 12×12×12 k-mesh for the density of states): 13 s on 16 vCPUs (AMD EPYC)."]}}